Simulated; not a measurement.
{"formula": "TiMnFeGe", "space_group": "F-43m", "property": "magnetocrystalline anisotropy and orbital moments", "method": {"name": "r²SCAN with spin–orbit coupling, by second variation with a local stand-in for r²SCAN's exchange–correlation kernel in the spins' response", "program": "dft", "known_error": "We haven't tested its orbital moments against measurements."}, "notes": ["Orbital moments are means over a site's atoms, within atomic spheres, in second variation, and positive where parallel to the atom's spin.", "The finest k-mesh has 729 points, with 43 empty bands and a smearing of 0.1 eV.", "The remaining notes are on the crystal's structure and ground state.", "r²SCAN puts the magnetic metals Cr, Fe and Co too low in energy beside many of their compounds, so one that has been made can seem unstable, most of all where that element is among its competing phases.", "r²SCAN can give a metal moments that are too large, or that the real one lacks, and can choose the wrong order."], "structure": {"cell": {"a": 6.023}, "sites": [["Ti", "4a", 0, 0, 0], ["Mn", "4c", 0.25, 0.25, 0.25], ["Fe", "4d", 0.75, 0.75, 0.75], ["Ge", "4b", 0.5, 0.5, 0.5]], "relaxed_in": "r²SCAN", "starting_structure": "a calculated one from the Open Quantum Materials Database"}, "values": {"anisotropy_constant_MJ_per_m3": null, "spin_magnetisation_T": 1.02, "orbital_moments_μB": {"spins along a": {"Ti": -0.015, "Mn": 0.014, "Fe": 0.048}}}, "ground_state": {"method": "r²SCAN", "program": "dft", "energy_above_hull_meV_per_atom": 184, "magnetic_order": "ferrimagnetic"}, "repeats": [{"of": "magnetocrystalline anisotropy", "report": ["Where the record gives no value, any figure that this repeat has for it isn't a value either.", "The crystal and its order are cubic, so there is no anisotropy of second order to repeat."]}], "notes_on_the_results": {"notes": ["Spin–orbit coupling is added to the collinear state by second variation. In r²SCAN the spin moments within atomic spheres are Ti −0.94, Mn 3.40, Fe 2.57 μB.", "The crystal and its order are cubic, so to second order in the coupling no direction is favoured. The fourth-order constant that is left isn't calculated. In a metal it is usually some hundredths of a MJ/m³, but can be much more where an atom has a large orbital moment."]}, "run_times": {"this_property": ["r²SCAN single point with force-theorem magnetic anisotropy (4 atoms, 9×9×9 k-mesh, spin-polarised): 24 s on 4 vCPUs (AMD EPYC)."]}}